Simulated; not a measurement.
{"formula": "La2Rh3PtP4", "space_group": "P-4m2", "property": "plasma frequency and Fermi velocity", "method": {"name": "r²SCAN", "program": "The DFT code and BoltzTraP2 26.3.1", "known_error": "In our tests on 28 metals, its plasma frequencies missed the measured ones by 13% in the median and were mostly too high, most of all in the magnets Fe and FeSn, at 1.7 and 2.6 times the measured."}, "notes": ["BoltzTraP2 interpolated the bands from 1071 irreducible k-points. The sums over the Fermi surface are at 300 K, without spin–orbit coupling. The plasma frequency is Drude's, unscreened. All electrons are taken to have one mean free path λ, which isn't calculated. Correlations that make electrons heavier are left out.", "These are the figures of the magnetic order that is given, and can change much with that order.", "The remaining notes are on the crystal's structure and ground state.", "The magnetic orders were compared without spin–orbit coupling, which is strong on Rh, and can change which is lowest."], "caution": "The crystal's structure or ground state is in some doubt; see the notes after the results.", "values": {"plasma_frequency_eV": 3.34, "rms_fermi_velocity_1e5_m_per_s": 4.04, "resistivity_times_mean_free_path_1e-16_ohm_m2": 20.1, "lowest_plasma_frequency_eV": 1.82, "highest_plasma_frequency_eV": 3.89, "resistivity_times_mean_free_path_along_best_axis_1e-16_ohm_m2": 15.0, "resistivity_times_mean_free_path_along_worst_axis_1e-16_ohm_m2": 62.4}, "structure": {"cell": {"a": 4.231, "c": 9.608}, "sites": [["La", "2g", 0, 0.5, 0.2575], ["Rh", "1a", 0, 0, 0], ["Rh", "2g", 0, 0.5, 0.6086], ["Pt", "1b", 0.5, 0.5, 0], ["P", "1c", 0.5, 0.5, 0.5], ["P", "1d", 0, 0, 0.5], ["P", "2g", 0, 0.5, 0.8596]], "relaxed_in": "r²SCAN", "starting_structure": "a calculated one from the Alexandria database"}, "ground_state": {"method": "r²SCAN", "program": "dft", "energy_above_hull_meV_per_atom": 39, "magnetic_order": "antiferromagnetic", "kind_of_order_is_decided_in_this_method": false}, "notes_on_the_results": {"notes": ["The plasma frequency is 3.89 eV in the ab plane and 1.82 along c, with a root mean square of 3.34. On their own k-mesh, these sums have 0.45 states per eV and atom at the Fermi level.", "The resistivity times λ is 15.0 × 10⁻¹⁶ Ω m² in the ab plane and 62.4 along c, with a harmonic mean of 20.1.", "The remaining notes are on the crystal's structure and ground state.", "The magnetic order is undecided, since the lowest states are too close to rank with confidence. DFT often gives a metal weak moments that the real one lacks, so this one's may not be real."]}, "run_times": {"this_property": ["r²SCAN single point with band energies, 12 runs (20 atoms, 288 k-points, spin-polarised): from 35 s (bands at 40 k-points) to 3.6 min (bands at 320 k-points) on 16 vCPUs (AMD EPYC), summing to 27 min.", "BoltzTraP2, band interpolation and Boltzmann transport, 5 runs (20 atoms, 22 bands): from 6 s (40 irreducible k-points) to 16 s (1,071 irreducible k-points) on 4 vCPUs (Intel Xeon), summing to 44 s.", "Together these used 7.2 vCPU-hours."]}}